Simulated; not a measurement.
{"formula": "Ca3Ag2Ge2", "space_group": "Pbcm", "property": "relaxed structure and formation energy", "method": {"name": "r²SCAN", "program": "dft", "known_error": "On alloys and other crystals with few anions or none in our tests, it missed measured formation enthalpies by 0.05 eV per atom and volumes by 1.5% on average. Its competing phases and elements may have used any of our builds. Put on one zero, their energies agreed within 0.13 meV per atom in nine of ten, but about one magnetic run in fifty ended in another state."}, "notes": ["A learned potential took the relaxation's first steps, and DFT finished it. No distortion of lower symmetry was looked for, except any that an order of spins or orbitals brings, so the crystal may be unstable against one.", "The hull is built from a list of measured and predicted phases of these elements, in the same method. Most of those were relaxed by a learned potential and then loosely by DFT, which in a few left the potential's cell as it was.", "In our tests the cohesive energies of 22 transition metals missed by 0.4 eV per atom on average, and a compound carries its elements' errors in proportion.", "The states at the Fermi level are averaged over about 0.1 eV.", "A label such as Ca1 counts that element's sites, in the structure's order.", "The formation energy is relative to fcc Ca, fcc Ag and diamond Ge.", "Our list of phases has no other structure of this formula, so none was compared."], "structure": {"cell": {"a": 5.883, "b": 8.013, "c": 13.94}, "sites": [["Ca", "4d", 0.1527, 0.2281, 0.25], ["Ca", "8e", 0.3852, 0.588, 0.1096], ["Ag", "8e", 0.1069, 0.562, 0.5863], ["Ge", "4c", 0.2141, 0.25, 0], ["Ge", "4d", 0.3306, 0.8709, 0.25]], "relaxed_in": "r²SCAN", "before_relaxation": {"source": "a calculated one from the Alexandria database", "space_group": "Pbcm", "cell": {"a": 5.936, "b": 8.038, "c": 14.061}, "sites": [["Ca", "4d", 0.1502, 0.2262, 0.25], ["Ca", "8e", 0.3854, 0.5859, 0.1101], ["Ag", "8e", 0.1084, 0.5644, 0.5862], ["Ge", "4c", 0.2171, 0.25, 0], ["Ge", "4d", 0.3333, 0.8685, 0.25]]}}, "values": {"formation_energy_eV_per_atom": -0.53, "energy_above_hull_meV_per_atom": 26, "cohesive_energy_eV_per_atom": 3.35, "band_gap_eV": 0.0, "states_at_fermi_level_per_eV_per_atom": 0.15, "unenhanced_sommerfeld_coefficient_mJ_per_K2_per_mol_of_atoms": 0.36, "density_g_per_cm3": 4.86, "volume_Å3_per_atom": 23.47, "magnetic_order": "none", "dimensions_of_bonding": 3, "is_polar": false, "nearest_neighbours_Å": {"Ag–Ge": 2.69, "Ca–Ge": 3.01}, "neighbours": {"Ca1": "5 Ge at 3.05 to 3.51 Å, 4 Ag (2 at 3.22 and 2 at 3.27 Å) and 6 Ca (2 at 3.53, 2 at 3.74 and 2 at 3.89 Å)", "Ca2": "4 Ge at 3.01 to 3.27 Å, 4 Ag at 3.15 to 3.26 Å and 6 Ca at 3.53 to 4.01 Å", "Ag": "3 Ge (1 at 2.69, 1 at 2.70 and 1 at 2.85 Å), 1 Ag at 2.89 Å and 6 Ca at 3.15 to 3.27 Å", "Ge1": "4 Ag (2 at 2.70 and 2 at 2.85 Å) and 6 Ca (2 at 3.09, 2 at 3.27 and 2 at 3.51 Å) [2 more Ca at 4.06 Å]", "Ge2": "2 Ag at 2.69 Å (116° apart) and 7 Ca at 3.01 to 3.25 Å"}, "lowest_mixture_of_other_formulas": [{"formula": "Ca6Ag3Ge5", "space_group": "Cm", "share_of_atoms": 0.727, "formation_energy_eV_per_atom": -0.612, "structure_is_from": "the Materials Project"}, {"formula": "CaAg2", "space_group": "Imma", "share_of_atoms": 0.195, "formation_energy_eV_per_atom": -0.28, "structure_is_from": "the Materials Project"}, {"formula": "Ca2Ge", "space_group": "Pnma", "share_of_atoms": 0.078, "formation_energy_eV_per_atom": -0.723, "structure_is_from": "the Materials Project"}], "energy_above_that_mixture_meV_per_atom": 26}, "notes_on_the_results": {"notes": ["No moments survive from a start with parallel spins."]}, "run_times": {"relaxation_and_ground_state": ["The learned potential PET-MAD, first guess at the structure, which DFT may not use (28 atoms): 10 s on 4 vCPUs (AMD EPYC).", "r²SCAN single point (28 atoms, 18 k-points, spin-polarised): 98 s on 4 vCPUs (Intel Xeon).", "r²SCAN single point, 3 runs (28 atoms): from 18 s (60 k-points, light settings) to 65 s (140 k-points) on 16 vCPUs (Intel Xeon), summing to 2.1 min.", "r²SCAN relaxation (28 atoms, 60 k-points, 5 steps): 53 s on 16 vCPUs (Intel Xeon).", "r²SCAN single point with band energies (28 atoms, 105 k-points, bands at 88 k-points): 57 s on 16 vCPUs (Intel Xeon).", "Together these used 70 vCPU-minutes."]}}